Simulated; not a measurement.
{"formula": "ScPt3", "space_group": "Pm-3m", "property": "surface energy and work function", "of": {"face": "(1 0 0)", "termination": "half a plane of Pt, with ScPt at 1.99 Å beneath it as cut"}, "method": {"name": "r²SCAN on a slab", "program": "dft", "known_error": "In our r²SCAN tests, work functions were 0.2 eV too low on average and up to 0.7 (37 faces of 16 crystals), and five elements' mean surface energies within 21% of measurement; compounds' are untested."}, "notes": ["The surface stress is rough: in our test on one face of a metal, it went from 0.8 to 1.9 N/m with the mesh and the thickness.", "The cut leaves half of one plane on each side, and a face that ends in a whole plane can have very different values.", "The cut breaks 37.9 Pt–Pt (2.81 Å) and 25.3 Sc–Pt (2.81 Å) bonds per nm², for the two new faces together.", "The slab is bare and stoichiometric. A learned potential (PET-OMat) chose its cut and starting positions, from which r²SCAN relaxed it. A reconstruction may have been missed, and no other thickness was tried.", "The values leave out spin–orbit coupling."], "structure": {"cell": {"a": 3.978}, "sites": [["Sc", "1a", 0, 0, 0], ["Pt", "3c", 0, 0.5, 0.5]], "relaxed_in": "r²SCAN", "starting_structure": "a measured one from the Crystallography Open Database", "slab": {"atoms": 32, "thickness_A": 15.9, "surface_cell": {"a": 5.63, "b": 5.63, "gamma": 90.0}}}, "values": {"surface_energy_J_per_m2": 2.31, "work_function_eV": 4.74, "tensile_surface_stress_averaged_over_directions_N_per_m": 1.2, "outer_atoms_move_out_from_slab_middle_A": {"Pt": -0.23}}, "ground_state": {"method": "r²SCAN", "program": "dft", "energy_above_hull_meV_per_atom": 0, "magnetic_order": "none"}, "notes_on_the_results": {"notes": ["Another cut of this face gives 2.23 J/m², as the mean of its two sides."]}, "run_times": {"this_property": ["The learned potential PET-OMat, first guess at the structure, which DFT may not use (4 atoms): 8 s on 4 vCPUs (Intel Xeon).", "The learned potential PET-OMat, screening and relaxations of candidate slabs, 3 runs (at most 112 atoms): from 23 s (1 face) to 93 s (8 faces) on 16 vCPUs (AMD EPYC), summing to 2.7 min.", "r²SCAN relaxation in a fixed cell, 5 runs (cell with vacuum): from 19 s (28 atoms, 49 k-points, 4 steps) to 62 s (32 atoms, 49 k-points, 5 steps) on 16 vCPUs (AMD EPYC), summing to 3.4 min.", "r²SCAN single point, 4 runs (cell with vacuum): from 20 s (28 atoms, 100 k-points) to 2.1 min (48 atoms, 70 k-points) on 16 vCPUs (AMD EPYC), summing to 4.1 min.", "r²SCAN single point, 6 runs: from 14 s (4 atoms, 3,332 k-points) to 45 s (8 atoms, 1,680 k-points) on 4 vCPUs (AMD EPYC), summing to 3.0 min.", "Together these used 2.9 vCPU-hours.", "These runs were for 5 cuts of its faces together."]}}